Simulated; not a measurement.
{"formula": "Eu(BH4)2", "space_group": "Pbcn", "property": "dielectric response", "method": {"name": "r²SCAN finite displacements for the vibrations and the Born charges, by forces and Berry phases, and HSE06 perturbation theory for the electronic permittivity, at 0 K, in its magnetic order", "program": "dft", "known_error": "In our tests of this method on magnetic insulators in which HSE06 gave a value, most of them with a U, the electronic permittivity was typically 5% from the measured one (12 crystals, whose mean errors reached 10%), and the static one typically 7% (15, many measured at room temperature, whose mean errors reached 21%)."}, "notes": ["Perturbation theory here doesn't take r²SCAN with spin, so the electronic permittivity is HSE06's, on the same structure. In our tests HSE06's electronic permittivity was 5% below the measured one in MnO, but 20 and 51% above it in two compounds of Eu.", "The indices and the reflectance, at normal incidence, hold well below the gap and above the vibrations, and the polarisability is by Clausius and Mossotti's relation. A single permittivity is a mean over directions, and the single index and the reflectance follow from the mean electronic permittivity. The principal indices are listed lowest first, and the birefringence is their spread.", "Tensors have x along a and y in the plane of a and b, and a Born tensor is that of the atom at its site's listed position, with a row for each direction of the field. An element's sites are numbered in the structure's order.", "The listed frequencies are harmonic, at Γ and transverse, with each degenerate set given once. Stability away from Γ wasn't calculated.", "The remaining notes are on the crystal's structure and ground state.", "r²SCAN can make the volume of a compound of divalent Eu 5% too small.", "r²SCAN puts europium's filled 4f states too high, so the real gap may be much wider than r²SCAN's.", "r²SCAN can choose the wrong magnetic order, or give one to a crystal that really has none."], "caution": "The crystal's structure or ground state is in some doubt; see the notes after the results.", "structure": {"cell": {"a": 6.654, "b": 8.569, "c": 7.368}, "sites": [["Eu", "4c", 0, 0.1362, 0.25], ["B", "8d", 0.2546, 0.4009, 0.0938], ["H", "8d", 0.1662, 0.319, 0.985], ["H", "8d", 0.2843, -0.0372, 0.5622], ["H", "8d", 0.2094, 0.3734, 0.2509], ["H", "8d", 0.0637, 0.1228, 0.5838]], "relaxed_in": "r²SCAN", "starting_structure": "a calculated one from the Materials Project"}, "values": {"static_permittivity": null, "electronic_permittivity": 2.93, "ionic_permittivity": null, "refractive_index": 1.71, "principal_refractive_indices": [1.688, 1.717, 1.73], "birefringence": 0.042, "reflectance_below_the_gap": 0.069, "electronic_polarisability_Å3_per_formula_unit": 9.82, "static_permittivity_tensor": null, "electronic_permittivity_tensor": [[2.85, 0, 0], [0, 2.99, 0], [0, 0, 2.95]], "born_charges_e": [{"site": "Eu", "mean": 2.42, "tensor": [[2.23, 0, -0.07], [0, 2.55, 0], [-0.02, 0, 2.5]]}, {"site": "B", "mean": 0.11, "tensor": [[0.19, -0.04, -0.01], [-0.01, 0.11, -0.05], [-0.06, 0.01, 0.02]]}, {"site": "H1", "mean": -0.3, "tensor": [[-0.26, -0.16, -0.05], [-0.18, -0.31, -0.13], [-0.03, -0.12, -0.34]]}, {"site": "H2", "mean": -0.32, "tensor": [[-0.22, -0.08, -0.01], [-0.04, -0.56, -0.02], [-0.01, -0.01, -0.19]]}, {"site": "H3", "mean": -0.34, "tensor": [[-0.25, -0.16, 0.16], [-0.15, -0.27, 0.15], [0.15, 0.12, -0.49]]}, {"site": "H4", "mean": -0.36, "tensor": [[-0.58, -0.03, -0.07], [-0.07, -0.24, 0.05], [-0.14, 0.07, -0.25]]}], "infrared_active_frequencies_cm-1": [38, 39, 97, 114, 130, 138, 178, 209, 212, 222, 240, 284, 295, 302, 407, 420, 424, 439, 440, 440, 1074, 1077, 1078, 1103, 1104, 1104, 1186, 1188, 1202, 1258, 1259, 1270, 1280, 1282, 1285, 2341, 2341, 2343, 2388, 2394, 2401, 2413, 2418, 2425, 2439, 2455, 2460], "permittivity_that_each_adds": null, "other_optical_frequencies_cm-1": [30, 33, 51, 66, 68, 68, 79, 102, 114, 135, 169, 174, 180, 185, 200, 211, 216, 249, 250, 262, 277, 293, 295, 303, 328, 329, 335, 403, 415, 429, 429, 432, 436, 438, 448, 458, 466, 1075, 1075, 1077, 1078, 1079, 1105, 1108, 1109, 1110, 1113, 1190, 1192, 1193, 1202, 1202, 1260, 1261, 1266, 1268, 1270, 1282, 1286, 1287, 1287, 1291, 2343, 2345, 2345, 2349, 2351, 2389, 2394, 2397, 2402, 2408, 2416, 2422, 2424, 2435, 2439, 2439, 2441, 2454, 2454, 2455], "highest_polar_longitudinal_frequency_cm-1": 2460}, "ground_state": {"method": "r²SCAN", "program": "dft", "energy_above_hull_meV_per_atom": 6, "magnetic_order": "ferromagnetic"}, "notes_on_the_results": {"notes": ["The static permittivity is too unsure to count as a result. A polar vibration, at 39 cm⁻¹, is too near zero to tell whether the crystal would distort, since for such a vibration a real frequency under 60 cm⁻¹ can't be told from an imaginary one. As calculated, the static permittivity would be 8.42 along a, 6.72 along b and 27.7 along c, with a mean of 14.3. The lowest vibration that adds 0.1 or more is at 38 cm⁻¹ (kinetic energy 92% Eu). The polar vibrations' mean frequency, weighted by what each adds and taken over inverse squares, is only roughly 49 cm⁻¹.", "The lowest optical vibration's kinetic energy is 97% Eu, and the highest one's 90% H.", "The structure's symmetry forbids piezoelectricity.", "For comparison, the crystal was relaxed again and calculated wholly in PBEsol, with a U of 8.8 eV on Eu. Its volume there is 4.0% smaller. Its gap on the k-mesh is then 4.38 eV. That gives a mean electronic permittivity of 3.26 and a static one of 8.36, with the lowest vibration at 39 cm⁻¹. That relaxation, and any run in PBEsol with phonons or Berry phases, count in this record's times, but not in its values.", "The remaining notes are on the crystal's structure and ground state.", "The crystal lies 6 meV per atom above another structure of this formula, one built by analogy with a form of CaB₂H₈, in space group C2/c."]}, "run_times": {"this_property": ["r²SCAN finite-difference Γ-point phonons with their ground state (44 atoms, 36 k-points, spin-polarised): 9.6 min on 16 vCPUs (AMD EPYC).", "r²SCAN single point with Berry-phase polarisation, 34 runs (44 atoms, 80 k-points, spin-polarised): 18 to 45 s each on 16 vCPUs (AMD EPYC), summing to 19 min.", "HSE06 single point (44 atoms, 12 k-points, spin-polarised): 29 s on 16 vCPUs (AMD EPYC).", "HSE06 DFPT permittivity and Born charges with their ground state (44 atoms, 12 k-points, further k-points of its own for the field's response, spin-polarised): 4.6 min on 32 vCPUs (AMD EPYC).", "PBEsol+U single point (44 atoms, 24 k-points, spin-polarised): 13 s on 4 vCPUs (AMD EPYC).", "PBEsol+U single point (44 atoms, 96 k-points, spin-polarised): 14 s on 16 vCPUs (AMD EPYC).", "PBEsol+U relaxation (44 atoms, 24 k-points, spin-polarised, 10 steps): 22 s on 16 vCPUs (AMD EPYC).", "PBEsol+U single point with band energies, 2 runs (44 atoms, 96 k-points, spin-polarised): 18 s (bands at 15 k-points) and 33 s (bands at 72 k-points) on 16 vCPUs (AMD EPYC).", "PBEsol+U DFPT Γ-point phonons, permittivity and Born charges with their ground state (44 atoms, 36 k-points, further k-points of its own for the field's response, spin-polarised): 2.2 min on 16 vCPUs (AMD EPYC).", "Together these used 11 vCPU-hours."]}}